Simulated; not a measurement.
{"formula": "K2Pb(SeO4)2", "space_group": "R-3m", "property": "refractive index and optical absorption", "method": {"name": "r²SCAN by independent particles, moved to HSE06's gap, without excitons, local fields, phonons or spin–orbit coupling", "program": "dft", "known_error": "In our tests on 54 crystals with direct gaps over 1.2 eV, it missed the refractive index measured below the gap by 3% on average, while Abbe numbers were about a quarter too high, and absorption near the edge was often only half the measured."}, "notes": ["If p, d or f levels of Pb form a band edge, spin–orbit coupling mixes them, which can brighten a weak or forbidden transition, though not one that parity forbids.", "The onsets share the error of HSE06's gap. In our tests on 56 compounds of Tl, Pb or Bi, HSE06 without spin–orbit coupling missed the measured gap by 0.5 eV on average, and was usually too wide.", "Coordinates of k are in the reciprocal axes of the conventional cell.", "The remaining notes are on the crystal's structure and ground state.", "The gap in r²SCAN is typically 20 to 30% too narrow, by our tests.", "With spin–orbit coupling a gap in r²SCAN is usually too narrow, so it needn't be nearer the real one than the gap without."], "caution": "Some of these results are doubtful; see the notes after them.", "values": {"refractive_index_at_long_wavelengths": 1.79, "electronic_permittivity": 3.21, "refractive_index_at_589_nm": 1.82, "birefringence_at_long_wavelengths": 0.004, "birefringence_at_589_nm": 0.002, "abbe_number": 41, "onset_of_direct_absorption_at_1_per_μm_eV": 5.75, "onset_above_band_gap_eV": 0.45, "onset_of_direct_absorption_at_10_per_μm_eV": 5.87, "direct_absorption_at_589_nm_per_μm": 0, "efficiency_of_an_ideal_solar_cell_0.5_μm_thick_by_direct_absorption_percent": 0.0}, "structure": {"cell": {"a": 5.699, "c": 21.149}, "sites": [["K", "6c", 0, 0, 0.1996], ["Pb", "3a", 0, 0, 0], ["Se", "6c", 0, 0, 0.4012], ["O", "6c", 0, 0, 0.3238], ["O", "18h", 0.1578, 0.8422, 0.5726]], "relaxed_in": "r²SCAN", "starting_structure": "a calculated one, made by putting other elements into a structure from the Materials Project or the Crystallography Open Database and relaxing it with the learned potential PET-OMat"}, "ground_state": {"method": "r²SCAN", "program": "dft", "energy_above_hull_meV_per_atom": 0, "magnetic_order": "none"}, "notes_on_the_results": {"notes": ["Every transition is moved up by 0.97 eV, which makes the least direct gap 5.73 eV, as in HSE06. The band gap in HSE06 is 5.30 eV, and without phonons nothing is absorbed between the two.", "The transition across r²SCAN's least direct gap, at the zone-boundary point k = (0, 0, 1.5), is forbidden or nearly so: its Kane energy 2|p|²/m is under 0.01 eV. The first transition at that point whose mean Kane energy is 1 eV or more lies 0.20 eV higher.", "The polarisations' onsets lie close together: their spread, from where one reaches 1 per μm to where all do, is 0.05 eV.", "Up to 13 eV, the mean ε₂, smoothed by 0.1 eV, has 6 peaks, of which the lowest in energy and the most prominent are 1.6 at 6.1 eV, 4.7 at 7.3 eV, 3.6 at 8.2 eV and 3.8 at 12.3 eV.", "Spin–orbit coupling, which is left out, narrows the least direct gap by 0.44 eV, and may move the onsets by as much."]}, "run_times": {"this_property": ["HSE06 single point with band energies (13 atoms, 36 k-points, bands at 3 k-points): 12 s on 16 vCPUs (AMD EPYC).", "r²SCAN single point with independent-particle optics (13 atoms, 108 k-points, 98 bands, k·p interpolation between the k-points): 46 s on 4 vCPUs (Intel Xeon).", "r²SCAN single point with independent-particle optics (13 atoms, 108 k-points, 1 k-point for the optics, 27 empty bands): 20 s on 4 vCPUs (Intel Xeon).", "Together these used 7.6 vCPU-minutes."]}}